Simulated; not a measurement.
{"title": "On Cu(111) with an adatom, one Cu atom takes 1 Cl and then 1 CNCH₃", "sort": "ligands on a metal's adatom", "process": "A model of a step in thermal atomic layer etching. Materials and reagents are varied systematically, so this pair needn't be a known or workable etch.", "surface": "Cu(111) with an adatom. The reacting atom is the added Cu. It starts with 3 Cu as neighbours.", "notation": "Each energy is that of its equation's right side less the left, so it's negative where energy is released. What isn't in square brackets is a gas.", "series": [{"series": "On a face-centred cubic metal's (111) face with an adatom, a metal atom takes 1 Cl and then 1 CNCH₃", "what_changes": "the metal", "here": "Cu"}, {"series": "On Cu(111) with an adatom, one Cu atom takes 1 Cl and then 1 of a neutral base", "what_changes": "the ligand", "here": "CNCH₃"}], "method": {"slab": "The slab was cut from the crystal at r²SCAN+rVV10's lattice, with 3 atomic layers, of which the lowest is held at the bulk's places. One further atom sits where the crystal would go on. For this record DFT relaxed all but the 25 held atoms of the slab's 76 (Cu₇₆), in a periodic cell of 12.59 by 12.59 Å at 60° (1.37 nm²) that is 25 Å high.", "dft": "Plane-wave PAW DFT in our DFT code, with a cutoff of 570 eV (around which the plane waves fade out), a 3×3 mesh of k-points centred on Γ, Gaussian smearing of 0.1 eV and a dipole correction. Each gas is one molecule in a box, at the same cutoff. Structures were converged on r²SCAN+rVV10's own forces, to 0.03 eV/Å unless a doubt says otherwise, by our optimiser, in which a learned potential only chooses the next point. Each energy is then a single point with a search for lower electronic states, magnetic ones included. The values in rev-vdW-DF2 and RPBE are such single points on r²SCAN+rVV10's structures, and not those methods' own minima or saddles. RPBE has no dispersion term, so can put a state that dispersion binds, as it does a large adsorbed molecule, far too high.", "search": "Each changed surface was searched with the potential PET-MAD-S 1.6, learned from r²SCAN without spin, with D3(BJ) added, in 144 relaxations from random starts, short hot dynamics and ligands placed anew. The lowest forms were then annealed and ranked again by a second learned potential, for further starts. Only forms in which every ligand is whole and bonded to the reacting atom, and no other metal atom has moved by over 1.6 Å, were counted. Each ligand also had to be no more than 0.3 Å further from the adatom than from the terrace. Molecules' shapes and spins were searched with the learned potential OrbMol-v2. DFT relaxed the lowest one or few of each, and its own lowest is given. A lower form may exist.", "crystal": "The bulk crystal is Cu in the space group Fm-3m, relaxed in r²SCAN+rVV10, with a 22×22×22 mesh of k-points."}, "known_errors": ["This sort of step hasn't been checked against measurements on surfaces.", "A search with twice the effort and another seed led DFT to a form of one of the changed surfaces over 0.1 eV lower in 11 of 46 repeated cases (by up to 1.33 eV). Those repeats were made without any deeper search. On halides, slabs with 1.5 to 2.1 times the atoms changed 12 cases' energies by 0.076 eV on average (2.1% of their mean size), and by at most 0.22. VASP, on the same structures and where it found the same total moments, changed 26 cases' energies by 0.035 eV on average (1.3% of their mean size), and by at most 0.18. A finer k-mesh changed 24 cases' energies by 0.007 eV on average (0.2% of their mean size), and by at most 0.08.", "Molecules and crystals passed our check of the changes between like cases, against measured or tabulated enthalpies, which include the vibrations that these energies lack. r²SCAN+rVV10's mean errors, with their shares of the enthalpies' mean size, were 0.17 eV (5%) for 19 sublimations of halides, 0.10 eV (9%) for 13 gaseous dimers and adducts, 0.31 eV (33%) for 9 gas reactions that each exchange two to four F for Cl (half of it from InF₃ alone) and 0.33 eV (35%) for 4 reactions that form gaseous acetylacetonates. In the first two groups its values mostly lie above the enthalpies. On r²SCAN+rVV10's structures the four shares were 4, 8, 50 and 52% in HSE06-D3(BJ); 11, 10, 39 and 46% in rev-vdW-DF2; 43, 42, 41 and 53% in RPBE; 4, 5, 35 and 24% in ωB97M-V.", "Energies are electronic ones, extrapolated to no smearing, with no zero-point, thermal or entropy terms and no spin–orbit coupling. They hold for this slab and coverage, and the slab's size wasn't varied for this case.", "These are differences between minima. No barrier was calculated, nor any decomposition of the ligands, and each gas is the one written molecule, though some would condense or form larger ones."], "values": [{"quantity": "energy to take up the last ligand", "definition": "[the surface with 1 Cl on its Cu atom] + CNCH₃ → [the surface with 1 Cl and 1 CNCH₃ on its Cu atom]", "eV": {"r²SCAN+rVV10": -1.7, "rev-vdW-DF2": -1.56, "RPBE": -1.03}, "agreement": "The 2 methods with dispersion agree on the sign, and span 0.14 eV, or 8% of r²SCAN+rVV10's value. RPBE, without dispersion, has the same sign as r²SCAN+rVV10."}, {"quantity": "energy for the atom to leave with its ligands", "definition": "[the surface with 1 Cl and 1 CNCH₃ on its Cu atom] → [the surface without its Cu atom] + CuCl(CNCH₃)", "eV": {"r²SCAN+rVV10": 1.84, "rev-vdW-DF2": 1.39, "RPBE": 0.28}, "agreement": "The 2 methods with dispersion agree on the sign, and span 0.45 eV, or 24% of r²SCAN+rVV10's value. RPBE, without dispersion, has the same sign as r²SCAN+rVV10."}, {"quantity": "energy of the whole removal from this site", "definition": "[the starting surface] + HCl + CNCH₃ → [the surface without its Cu atom] + CuCl(CNCH₃) + 0.5 H₂", "eV": {"r²SCAN+rVV10": -1.25, "rev-vdW-DF2": -1.28, "RPBE": -1.44}, "agreement": "The 2 methods with dispersion agree on the sign, and span 0.03 eV, or 2% of r²SCAN+rVV10's value. RPBE, without dispersion, has the same sign as r²SCAN+rVV10."}, {"quantity": "energy of the whole removal from the bulk crystal", "definition": "[one Cu atom's share of the bulk crystal] + HCl + CNCH₃ → CuCl(CNCH₃) + 0.5 H₂", "eV": {"r²SCAN+rVV10": -0.28, "rev-vdW-DF2": -0.45, "RPBE": -0.72}, "agreement": "The 2 methods with dispersion agree on the sign, and span 0.17 eV, or 61% of r²SCAN+rVV10's value. RPBE, without dispersion, has the same sign as r²SCAN+rVV10."}], "states": {"about": "All of these are r²SCAN+rVV10's, unless a key names another method. An atom's number is its place in the cell, and a bonded neighbour is any atom within about 1.3 times the sum of the covalent radii. Where a molecule has no bound empty level, its LUMO is a state of its box. A d band's centre is taken from 10 eV below the Fermi level to 5 eV above. The dipole is the whole cell's, and is positive where its positive end is on top. Numbers differ from state to state. Positions are those of the reacting atom, its ligands and their bonded neighbours, or of the atoms around a vacancy, with the vacuum along +z.", "each": [{"state": "the starting surface", "formula": "Cu₇₆", "bonded_neighbours_Å": {"Cu76": "Cu64 2.35, Cu68 2.35, Cu63 2.36"}, "bonds_that_tie_it_to_the_surface_Å": {"Cu76": [2.35, 2.35, 2.36]}, "bader_charges_e": {"Cu76": 0.03}, "work_function_eV": 4.63, "d_band_centres_from_the_fermi_level_eV": {"Cu76": -1.97}, "dipole_e_Å": 0.21, "positions_Å": "Cu63 7.53 4.35 10.07; Cu64 10.09 4.35 10.07; Cu68 8.81 6.57 10.07; Cu76 8.82 5.09 11.90"}, {"state": "the surface with 1 Cl on its Cu atom", "formula": "Cu₇₆Cl", "other_starts_relaxed_by_dft_lie_higher_by_eV": [0.0, 0.0, 0.23], "bonded_neighbours_Å": {"Cu76": "Cl77 2.20, Cu68 2.34, Cu64 2.34, Cu63 2.44"}, "bonds_that_tie_it_to_the_surface_Å": {"Cu76": [2.34, 2.34, 2.44]}, "ligands'_bonds_to_metal_atoms_Å": ["Cl: Cl77–Cu69 2.38, Cl77–Cu76 2.20"], "rise_from_its_starting_place_Å": -0.04, "bader_charges_e": {"Cu76": 0.28, "Cl77": -0.56}, "work_function_eV": 4.91, "d_band_centres_from_the_fermi_level_eV": {"Cu76": -2.21}, "dipole_e_Å": -0.04}, {"state": "the surface with 1 Cl and 1 CNCH₃ on its Cu atom", "formula": "Cu₇₆C₂H₃NCl", "other_starts_relaxed_by_dft_lie_higher_by_eV": [0.0, 0.0, 0.06], "bonded_neighbours_Å": {"Cu76": "C78 1.84, Cl77 2.22, Cu68 2.49, Cu64 2.49, Cu63 2.51"}, "bonds_that_tie_it_to_the_surface_Å": {"Cu76": [2.49, 2.49, 2.51]}, "ligands'_bonds_to_metal_atoms_Å": ["Cl: Cl77–Cu69 2.35, Cl77–Cu76 2.22", "CNCH₃: C78–Cu76 1.84"], "rise_from_its_starting_place_Å": 0.16, "bader_charges_e": {"Cu76": 0.48, "Cl77": -0.57, "C78": 0.85, "sum over the ligands": -0.58}, "work_function_eV": 4.19, "d_band_centres_from_the_fermi_level_eV": {"Cu76": -2.81}, "dipole_e_Å": 0.47, "positions_Å": "Cu63 7.54 4.35 10.10; Cu64 10.08 4.32 10.03; Cu68 8.78 6.56 10.03; Cu69 11.33 6.54 10.19; Cu76 8.89 5.13 12.06; Cl77 10.75 6.27 12.46; C78 7.55 4.28 13.00; N79 6.65 3.69 13.46; C80 5.50 2.94 13.74; H81 5.76 2.06 14.33; H82 4.78 3.55 14.29; H83 5.05 2.62 12.79"}, {"state": "CNCH₃", "formula": "C₂H₃N", "bader_charges_e": {"C1": 0.94}}, {"state": "the surface without its Cu atom", "formula": "Cu₇₅", "work_function_eV": 4.79, "dipole_e_Å": 0.0}, {"state": "CuCl(CNCH₃)", "formula": "CuC₂H₃NCl", "bonded_neighbours_Å": {"Cu1": "C3 1.77, Cl2 2.05"}, "bader_charges_e": {"Cu1": 0.61, "Cl2": -0.64, "C3": 0.87}, "homo_lumo_gap_eV": {"r²SCAN+rVV10": 4.15}, "positions_Å": "Cu1 8.17 10.88 8.82; Cl2 8.20 12.78 9.61; C3 8.14 9.25 8.13; N4 8.12 8.18 7.68; C5 8.10 6.88 7.13; H6 8.86 6.80 6.35; H7 7.12 6.68 6.70; H8 8.31 6.15 7.91"}, {"state": "HCl", "formula": "HCl", "bonded_neighbours_Å": {"H1": "Cl2 1.28"}, "bader_charges_e": {"H1": 0.29, "Cl2": -0.29}}, {"state": "H₂", "formula": "H₂", "bonded_neighbours_Å": {"H1": "H2 0.74"}, "bader_charges_e": {"H1": 0.0, "H2": 0.0}}]}, "run_times": ["r²SCAN+rVV10 relaxation in our DFT code, with the learned potential PET-MAD choosing the steps, 10 runs (75 to 83 atoms): 190 to 882 s each on 16 vCPUs (AMD EPYC, Intel Xeon).", "r²SCAN+rVV10 single point in our DFT code, with a search for lower electronic states, 10 runs (75 to 83 atoms): 865 to 2,304 s each on 16 vCPUs (AMD EPYC, Intel Xeon).", "rev-vdW-DF2 single point in our DFT code, with a search for lower electronic states, 4 runs (75 to 83 atoms): 453 to 883 s each on 16 vCPUs (AMD EPYC, Intel Xeon).", "RPBE single point in our DFT code, with a search for lower electronic states, 4 runs (75 to 83 atoms): 317 to 577 s each on 16 vCPUs (AMD EPYC, Intel Xeon).", "search for low forms with the learned potential PET-MAD and D3(BJ), 3 runs (75 to 83 atoms): 956 to 2,136 s each on 16 vCPUs (AMD EPYC, Intel Xeon).", "anneals by molecular dynamics, and relaxations with a learned potential, and not DFT, 3 runs (75 to 83 atoms): 78 to 102 s each on one shared H100.", "search for a molecule's low forms with the learned potential OrbMol-v2, 4 runs (2 to 8 atoms): 9 to 37 s each on 8 vCPUs (AMD EPYC).", "r²SCAN+rVV10 relaxation of a molecule in our DFT code, with the learned potential OrbMol-v2 choosing the steps, 4 runs (2 to 8 atoms): 10 to 33 s each on 16 vCPUs (AMD EPYC).", "r²SCAN+rVV10 single point of a molecule in our DFT code, with a search for lower electronic states, 4 runs (2 to 8 atoms): 37 to 99 s each on 8 vCPUs (AMD EPYC).", "rev-vdW-DF2 single point of a molecule in our DFT code, with a search for lower electronic states, 4 runs (2 to 8 atoms): 16 to 34 s each on 8 vCPUs (AMD EPYC).", "RPBE single point of a molecule in our DFT code, with a search for lower electronic states, 4 runs (2 to 8 atoms): 8 to 20 s each on 8 vCPUs (AMD EPYC).", "r²SCAN+rVV10 single point of the bulk crystal in our DFT code, with a search for lower electronic states (1 atoms): 5 s on 16 vCPUs (AMD EPYC).", "rev-vdW-DF2 single point of the bulk crystal in our DFT code, with a search for lower electronic states (1 atoms): 6 s on 16 vCPUs (AMD EPYC).", "RPBE single point of the bulk crystal in our DFT code, with a search for lower electronic states (1 atoms): 5 s on 16 vCPUs (AMD EPYC)."]}